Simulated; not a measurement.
{"formula": "MnZn2", "space_group": "I4/mmm", "property": "optical response and colour of a metal", "method": {"name": "r²SCAN", "program": "dft", "known_error": "In our tests on 21 metals, its reflectance near 633 nm missed the measured one by 4 percentage points in the median, but by 19 to 28 in copper, TiN and AuAl₂, and in an earlier test by 38 in VN."}, "notes": ["The spectrum is that of independent particles, without local fields or spin–orbit coupling. The free electrons' damping isn't calculated, but taken as 0.1 eV. The transitions between bands are smeared by 0.1 eV, and their lifetimes, which would smooth peaks and dips, are left out.", "A reflectance is a flat surface's at normal incidence, and the colour is that of its mirror reflection in daylight. They and ε are means over polarisations. The film is free-standing and has that mean ε, and the sunlight is AM1.5G. The sphere is far smaller than the wavelength, and a value for a range is a mean over photon energy. The dip is the lowest clear local minimum from 390 to 750 nm, and its place is only rough.", "These are the figures of the magnetic order that is given, and can change much with that order. The plasma energy and colour can be far off if the moments are false.", "The lowest plasmon is taken as the first energy at which ε₁ rises through zero with an ε₂ under 2, or under 5 if that zero is sharp. The strongest peak of energy loss can lie far higher. Over 8 eV ε₁ often grazes zero, so the plasmon can be many eV wide, and another zero could have counted. Its energy hasn't been tested against measurement.", "The remaining notes are on the crystal's structure and ground state.", "r²SCAN can give a metal moments that are too large, or that the real one lacks, and can choose the wrong order.", "r²SCAN's large moments on Mn made several metals' volumes over 5% too large in our tests."], "caution": "The crystal's structure or ground state is in some doubt; see the notes after the results.", "structure": {"cell": {"a": 2.78, "c": 11.033}, "sites": [["Mn", "2a", 0, 0, 0], ["Zn", "4e", 0, 0, 0.3318]], "relaxed_in": "r²SCAN", "starting_structure": "a calculated one from the Alexandria database"}, "values": {"unscreened_plasma_energy_of_free_electrons_eV": 7.52, "polarisation_of_plasmon_and_onset": "none, as they are those of the mean ε", "lowest_plasmon_eV": 13.59, "interband_onset_eV": null, "reflectance_percent": {"450 nm": 50, "550 nm": 59, "633 nm": 62, "650 nm": 62}, "permittivity_at_633_nm": {"ε1": -7.8, "ε2": 18}, "dip_in_reflectance": {"wavelength_nm": 400, "reflectance_percent": 46}, "interband_ε2": {"0.5 eV": 19, "0.75 eV": 17, "1 eV": 15, "1.25 eV": 13, "1.5 eV": 15, "2 eV": 17, "3 eV": 11, "5 eV": 8.9}, "plasmonic_quality_−ε1/ε2_at_633_nm": 0.44, "colour_CIELAB": {"L*": 81, "a*": -2, "b*": 8, "C*": 8}, "sunlight_absorbed_by_an_opaque_piece_percent": 32, "daylight_through_a_10_nm_film_percent": 27, "width_of_hyperbolic_range_eV": 0.0, "absorption_of_a_small_sphere_in_water_um2_per_um3": {"400 to 700 nm": 19, "700 to 1350 nm": 5.5}, "mean_interband_ε2_from_800_to_2500_nm": 16}, "ground_state": {"method": "r²SCAN", "program": "dft", "energy_above_hull_meV_per_atom": 27, "magnetic_order": "ferromagnetic", "kind_of_order_is_decided_in_this_method": false}, "notes_on_the_results": {"notes": ["The mean ε₁ first rises through zero at 3.07 eV, but with an ε₂ of 12 that is too damped to count as a plasmon. The lowest zero that is sharp, or has little loss, is the plasmon at 13.59 eV.", "Up to 8 eV, the mean ε₂ of the transitions between bands has local peaks of 19 at 1.8 eV and 15 at 3.3 eV. It is already over 1 at 0.3 eV, the lowest energy that is looked at, so no onset is given. A clear window, in which it stays under 1 just above the plasmon, is looked for only where the plasmon lies under 5 eV.", "At 633 nm, depending on the polarisation, it reflects 60% across c and 65% along c, a contrast of 5 points.", "The absorption of a small sphere of it in water has no strong, clear peak between 0.5 and 5 eV, but rises to 57 μm² per μm³ by 5 eV. The sphere's plasmon needs ε₁ near −3.5 and a small ε₂.", "From 2.88 eV to 3.27 eV, ε₁ is negative for one polarisation and positive for another. But to count as hyperbolic it has to be larger in size than ε₂ in both, and no such range is 0.05 eV wide. Within that stretch it comes nearest at 3.16 eV, where ε is 2.6 + 14i across c and −2.8 + 10i along c.", "The remaining notes are on the crystal's structure and ground state.", "Another structure of this formula, one built by analogy with a form of MnBe₂, in space group P6_3/mmc, lies 27 meV per atom below the crystal.", "The magnetic order is undecided, since the lowest states are too close to rank with confidence."]}, "run_times": {"this_property": ["r²SCAN single point with independent-particle optics (3 atoms, 6,272 k-points, 3,136-point k-mesh for the optics, 41 bands, k·p interpolation between the k-points, spin-polarised): 2.8 min on 4 vCPUs (Intel Xeon)."]}}